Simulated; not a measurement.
{"material": "amorphous Si₀.₅Ta₀.₅O₁.₉₃N₀.₂₁ on 4H-SiC", "family": "amorphous insulators on GaN and silicon carbide", "design": {"channel": "4H-SiC", "host": "Ta", "guest": "Si", "share": 0.5, "nitrogen": 0.1}, "what": "one cell of amorphous Si₀.₅Ta₀.₅O₁.₉₃N₀.₂₁", "formula": "Ta17N7O66Si17", "method": "Quenched from the melt with the learned potential PET-MAD, which also gave the vibrations, and relaxed with its cell in r²SCAN (our DFT code). The gap with vibrations is from one snapshot, so its difference from the gap at rest is noisy. A gap is at Γ. It passes over one filled level for every 20 anions, and up to as many empty ones that are spread over fewer than ten atoms. The optical permittivity is from r²SCAN in VASP.", "check_against_measurements": {"summary": "Barriers for holes were compared with 18 photoemission values from three groups, mostly of simple oxides on GaN. A change of insulator within one group's values was 0.63 eV off, against 1.03 eV for predicting no change, but among the metal oxides alone it was hardly better than predicting no change. Barriers for electrons failed the same check (1.6 eV off, no better than no change), and oxynitrides, the interface's own dipole and the other properties are unchecked.", "properties": {"barrier for holes": {"bar": "missed, with an error in a change of 0.63 eV, where 0.5 was allowed and predicting no change gives 1.03", "least_change_taken_as_resolved": "0.65 eV"}}, "failed": {"barrier for electrons": "an error in a change of 1.63 eV, against a bar of 0.50 and 1.60 for predicting no change"}}, "known_limit": "Against 12 measured cases on GaN and SiC, ten of this method's conduction edges were within about 0.8 eV, as often high as low. MgO's was about 3 eV too low, and that of an oxide of Al and Ti 1.5 eV too high. So a change in the barrier for electrons between insulators was no better than predicting none.", "caveats": ["By our own rule, a cell is partly crystallised if its cations' strongest Bragg peak is over half a perfect crystal's. Glassy ones have 0.15 to 0.4 of it, and some lie between.", "The hybrid's gaps of these glasses can miss those of real films by about 2 eV either way. Silica's is 9.9 eV against a measured 8.9 (Afanas'ev and Stesmans, 2000), and MgO's barriers on GaN are 2.3 eV for holes and 0.1 for electrons, against a measured 1.2 and 2.8 (Supardan and colleagues, 2019)."], "quench_ps": 13.8, "partly_crystallised": false, "density_g_cm3": 4.777, "optical_permittivity_zz": 3.21, "gap_ev": {"r2scan": 3.706, "hse06": 4.685, "dielectric_dependent_pbe0": 5.994, "dielectric_dependent_pbe0_with_vibrations": 6.215}, "cations": {"Si": {"anions_around": 4.0, "median_bond_angstrom": 1.627}, "Ta": {"anions_around": 5.235, "median_bond_angstrom": 1.924}}, "largest_force_left_ev_angstrom": 0.047, "structure_from_learned_potential": {"lattice_angstrom": [[11.751, 0.0, 0.0], [0.0, 11.751, 0.0], [0.0, 0.0, 11.751]], "sites_fractional": [["O", 0.1578, 0.7198, 0.3625], ["O", 0.3099, 0.1918, 0.7568], ["O", 0.9454, 0.6937, 0.8214], ["O", 0.8634, 0.5142, 0.9824], ["Si", 0.9621, 0.9661, 0.4686], ["Si", 0.8998, 0.38, 0.0077], ["Si", 0.578, 0.3935, 0.1403], ["Ta", 0.6984, 0.4966, 0.6522], ["Si", 0.5614, 0.4995, 0.9214], ["Ta", 0.2128, 0.4765, 0.6463], ["O", 0.9587, 0.018, 0.3435], ["O", 0.5862, 0.2617, 0.0984], ["O", 0.6646, 0.6537, 0.639], ["O", 0.6061, 0.9675, 0.8288], ["O", 0.135, 0.7901, 0.143], ["O", 0.6953, 0.6971, 0.4172], ["O", 0.8499, 0.1663, 0.219], ["Ta", 0.2424, 0.0516, 0.71], ["O", 0.0694, 0.4407, 0.7133], ["O", 0.245, 0.0689, 0.5539], ["O", 0.1663, 0.8969, 0.7337], ["O", 0.7308, 0.699, 0.9909], ["O", 0.2909, 0.6477, 0.0731], ["Si", 0.2605, 0.0602, 0.4094], ["O", 0.9158, 0.2863, 0.6791], ["N", 0.4888, 0.7249, 0.5022], ["O", 0.9636, 0.3514, 0.888], ["O", 0.5543, 0.5728, 0.3164], ["O", 0.0551, 0.8692, 0.4902], ["N", 0.7359, 0.0453, 0.0247], ["O", 0.658, 0.5514, 0.8348], ["O", 0.777, 0.8469, 0.1535], ["Ta", 0.3482, 0.2683, 0.467], ["Ta", 0.3589, 0.714, 0.5983], ["Ta", 0.8139, 0.6157, 0.8764], ["O", 0.799, 0.2907, 0.0286], ["O", 0.3124, 0.5694, 0.5541], ["N", 0.84, 0.4934, 0.7414], ["O", 0.6243, 0.4781, 0.0412], ["Ta", 0.9419, 0.1328, 0.699], ["O", 0.6309, 0.1045, 0.2502], ["Si", 0.9471, 0.3992, 0.7579], ["O", 0.6472, 0.8674, 0.5774], ["O", 0.9782, 0.0737, 0.5545], ["O", 0.8435, 0.9081, 0.5045], ["O", 0.1926, 0.6841, 0.8851], ["O", 0.2226, 0.3598, 0.5411], ["Ta", 0.4994, 0.0304, 0.2926], ["Si", 0.7074, 0.729, 0.1269], ["O", 0.3854, 0.8469, 0.9826], ["O", 0.9743, 0.3888, 0.1211], ["Ta", 0.2064, 0.6532, 0.2224], ["Si", 0.3474, 0.4015, 0.2434], ["O", 0.4684, 0.599, 0.9341], ["O", 0.1984, 0.1907, 0.385], ["Ta", 0.7666, 0.9839, 0.8467], ["Ta", 0.0976, 0.7555, 0.783], ["O", 0.2647, 0.8214, 0.5309], ["Si", 0.4907, 0.0433, 0.8258], ["O", 0.0914, 0.1166, 0.7483], ["O", 0.3593, 0.7267, 0.2748], ["Ta", 0.1019, 0.9166, 0.0625], ["Ta", 0.7205, 0.5357, 0.3341], ["O", 0.7777, 0.0524, 0.6683], ["N", 0.959, 0.9881, 0.1168], ["O", 0.4984, 0.3845, 0.8821], ["Ta", 0.4474, 0.303, 0.7487], ["Si", 0.6288, 0.7366, 0.5323], ["O", 0.2545, 0.3041, 0.1998], ["O", 0.066, 0.5687, 0.2112], ["Si", 0.1463, 0.258, 0.2714], ["O", 0.0754, 0.1603, 0.2059], ["N", 0.4089, 0.363, 0.3655], ["O", 0.2361, 0.0041, 0.0359], ["Ta", 0.507, 0.7244, 0.3163], ["Si", 0.8294, 0.9403, 0.0687], ["O", 0.4409, 0.0596, 0.9533], ["Si", 0.7664, 0.9215, 0.6158], ["Si", 0.175, 0.8415, 0.4243], ["Si", 0.9927, 0.4557, 0.2426], ["O", 0.3774, 0.7203, 0.7577], ["O", 0.7586, 0.6294, 0.2053], ["O", 0.2757, 0.5156, 0.2646], ["O", 0.8035, 0.8619, 0.7366], ["Si", 0.3711, 0.9752, 0.0341], ["O", 0.3895, 0.9851, 0.7502], ["O", 0.4215, 0.9913, 0.1599], ["Ta", 0.7211, 0.1746, 0.1194], ["O", 0.5305, 0.1689, 0.7858], ["N", 0.213, 0.9502, 0.3424], ["O", 0.1468, 0.6501, 0.6734], ["O", 0.6656, 0.4054, 0.2473], ["Si", 0.9609, 0.0859, 0.2254], ["O", 0.0663, 0.863, 0.9249], ["O", 0.541, 0.8917, 0.3479], ["O", 0.5831, 0.3952, 0.6843], ["O", 0.8802, 0.0999, 0.8457], ["O", 0.8445, 0.8816, 0.9433], ["O", 0.4464, 0.2719, 0.5893], ["O", 0.0681, 0.3621, 0.3146], ["Ta", 0.3473, 0.6996, 0.9349], ["O", 0.8784, 0.4826, 0.3143], ["O", 0.5771, 0.7501, 0.166], ["O", 0.3208, 0.4243, 0.7454], ["O", 0.7243, 0.4782, 0.4957], ["O", 0.4436, 0.4214, 0.148], ["N", 0.3981, 0.1104, 0.3954]]}, "structure_after_r2scan": {"lattice_angstrom": [[11.869, -0.13, 0.273], [-0.13, 11.736, -0.134], [0.273, -0.134, 11.758]], "sites_fractional": [["O", 0.1614, 0.7155, 0.3653], ["O", 0.3076, 0.1985, 0.7558], ["O", 0.9541, 0.6925, 0.822], ["O", 0.8641, 0.5125, 0.9788], ["Si", 0.9634, 0.9577, 0.4732], ["Si", 0.9035, 0.3804, 0.0033], ["Si", 0.5777, 0.3889, 0.1335], ["Ta", 0.7012, 0.4971, 0.6484], ["Si", 0.5615, 0.5079, 0.92], ["Ta", 0.2162, 0.4797, 0.6461], ["O", 0.9509, 0.0106, 0.3502], ["O", 0.5916, 0.2563, 0.0929], ["O", 0.6562, 0.6492, 0.6355], ["O", 0.6022, 0.9842, 0.8358], ["O", 0.1321, 0.7877, 0.153], ["O", 0.6975, 0.6932, 0.4166], ["O", 0.8483, 0.1631, 0.2268], ["Ta", 0.2434, 0.0568, 0.7105], ["O", 0.0691, 0.4512, 0.7119], ["O", 0.2426, 0.071, 0.5543], ["O", 0.1706, 0.8996, 0.7405], ["O", 0.7343, 0.6961, 0.9908], ["O", 0.2929, 0.6547, 0.0715], ["Si", 0.2573, 0.0622, 0.4092], ["O", 0.9223, 0.2846, 0.6723], ["N", 0.4876, 0.7251, 0.5011], ["O", 0.9609, 0.3499, 0.8784], ["O", 0.5549, 0.5714, 0.3178], ["O", 0.0583, 0.8665, 0.4909], ["N", 0.7382, 0.0432, 0.0332], ["O", 0.6631, 0.5535, 0.8319], ["O", 0.776, 0.8446, 0.1541], ["Ta", 0.3448, 0.273, 0.466], ["Ta", 0.3537, 0.7158, 0.598], ["Ta", 0.8186, 0.6127, 0.8743], ["O", 0.8053, 0.2893, 0.0345], ["O", 0.3175, 0.5678, 0.5481], ["N", 0.8417, 0.4928, 0.7364], ["O", 0.6219, 0.4771, 0.0353], ["Ta", 0.9451, 0.1324, 0.7025], ["O", 0.6275, 0.1109, 0.2576], ["Si", 0.9475, 0.4003, 0.7505], ["O", 0.6471, 0.8635, 0.5791], ["O", 0.9813, 0.0668, 0.5586], ["O", 0.8501, 0.8916, 0.5175], ["O", 0.1984, 0.6849, 0.8882], ["O", 0.218, 0.3583, 0.5427], ["Ta", 0.4964, 0.0303, 0.2917], ["Si", 0.7097, 0.7248, 0.127], ["O", 0.3841, 0.8566, 0.9778], ["O", 0.9834, 0.3904, 0.1094], ["Ta", 0.2066, 0.6504, 0.2211], ["Si", 0.3437, 0.3969, 0.2378], ["O", 0.4786, 0.6147, 0.9352], ["O", 0.1948, 0.1909, 0.387], ["Ta", 0.7626, 0.9846, 0.8533], ["Ta", 0.1063, 0.757, 0.7915], ["O", 0.2682, 0.8238, 0.5274], ["Si", 0.4866, 0.0539, 0.8233], ["O", 0.0909, 0.1164, 0.7506], ["O", 0.3599, 0.7197, 0.2758], ["Ta", 0.1028, 0.9144, 0.0761], ["Ta", 0.7182, 0.5344, 0.3301], ["O", 0.7829, 0.0425, 0.6769], ["N", 0.9564, 0.9844, 0.1224], ["O", 0.4899, 0.3979, 0.8773], ["Ta", 0.4447, 0.3113, 0.7446], ["Si", 0.6256, 0.7327, 0.5315], ["O", 0.253, 0.2955, 0.198], ["O", 0.0668, 0.5661, 0.2124], ["Si", 0.1437, 0.2531, 0.2739], ["O", 0.073, 0.1512, 0.2144], ["N", 0.3996, 0.3675, 0.361], ["O", 0.2351, 0.007, 0.0525], ["Ta", 0.5037, 0.7217, 0.3168], ["Si", 0.8307, 0.9388, 0.0701], ["O", 0.4276, 0.0735, 0.9495], ["Si", 0.7648, 0.9106, 0.625], ["Si", 0.1796, 0.8399, 0.4249], ["Si", 0.9925, 0.4508, 0.2363], ["O", 0.3803, 0.7221, 0.7551], ["O", 0.7599, 0.6264, 0.2015], ["O", 0.2725, 0.5108, 0.2524], ["O", 0.7859, 0.8514, 0.7467], ["Si", 0.3688, 0.9841, 0.0352], ["O", 0.3902, 0.9935, 0.7453], ["O", 0.4285, 0.9958, 0.1547], ["Ta", 0.7237, 0.1758, 0.1271], ["O", 0.5249, 0.1788, 0.7784], ["N", 0.2164, 0.9485, 0.3415], ["O", 0.1643, 0.6573, 0.6748], ["O", 0.661, 0.4038, 0.24], ["Si", 0.9546, 0.0809, 0.2338], ["O", 0.0732, 0.8594, 0.9376], ["O", 0.532, 0.8914, 0.346], ["O", 0.5882, 0.3936, 0.6821], ["O", 0.876, 0.1021, 0.8485], ["O", 0.8476, 0.8853, 0.9417], ["O", 0.4432, 0.285, 0.5839], ["O", 0.0626, 0.3584, 0.3082], ["Ta", 0.3525, 0.7058, 0.9323], ["O", 0.8739, 0.4766, 0.3035], ["O", 0.5794, 0.7431, 0.167], ["O", 0.3189, 0.4301, 0.744], ["O", 0.7261, 0.4776, 0.4906], ["O", 0.4437, 0.4104, 0.142], ["N", 0.3933, 0.1148, 0.3922]]}, "run_times": ["r²SCAN and HSE06 on the channel's crystal in our DFT code (8 atoms): 8 s on 16 vCPUs (Intel Xeon).", "melt, quench and vibrations of the glass with PET-MAD, 6 runs (107 atoms): 2,102 to 2,209 s each on 4 vCPUs (AMD EPYC).", "r²SCAN relaxation of the glass in our DFT code, 6 runs (107 atoms): 176 to 230 s each on 16 vCPUs (AMD EPYC, Intel Xeon).", "levels of the glass in our DFT code, once with HSE06 and twice with dielectric-dependent PBE0, 6 runs (107 atoms): 232 to 495 s each on 16 vCPUs (AMD EPYC, Intel Xeon).", "melt and quench of the insulator on the channel with PET-MAD, 10 runs (280 atoms): 1,139 to 3,876 s each on 16 vCPUs (AMD EPYC).", "r²SCAN relaxation of the stack in our DFT code, 10 runs (376 atoms): 168 to 391 s each on 16 vCPUs (AMD EPYC)."]}